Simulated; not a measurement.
{"formula": "K2NaRhF6", "space_group": "Fm-3m", "property": "refractive index and optical absorption", "method": {"name": "r²SCAN by independent particles, moved to HSE06's gap, without excitons, local fields, phonons or spin–orbit coupling", "program": "dft", "known_error": "In our tests on 54 crystals with direct gaps over 1.2 eV, it missed the refractive index measured below the gap by 3% on average, while Abbe numbers were about a quarter too high, and absorption near the edge was often only half the measured."}, "notes": ["If this gap lies between the filled and the empty d levels of Rh, excitations within that shell can absorb light far below it.", "The onsets share the error of HSE06's gap. In our tests on 13 compounds of Ru, Rh or Os without moments, to which it gave under 2.3 eV, HSE06's gap was always wider than the measured one, by 0.35 eV on average.", "The remaining notes are on the crystal's structure and ground state.", "In our tests on compounds of Rh, Ir, Pd, Pt or Au with oxygen or a halogen, the gap in r²SCAN was typically 30 to 50% narrower than HSE06's, which may itself be too wide."], "caution": "Some of these results are doubtful; see the notes after them.", "values": {"refractive_index_at_long_wavelengths": 1.51, "electronic_permittivity": 2.27, "refractive_index_at_589_nm": 1.52, "abbe_number": 66, "onset_of_direct_absorption_at_1_per_μm_eV": 4.82, "onset_above_band_gap_eV": 0.28, "onset_of_direct_absorption_at_10_per_μm_eV": 8.0, "direct_absorption_at_589_nm_per_μm": 0, "efficiency_of_an_ideal_solar_cell_0.5_μm_thick_by_direct_absorption_percent": 0.0}, "structure": {"cell": {"a": 8.329}, "sites": [["K", "8c", 0.25, 0.25, 0.25], ["Na", "4a", 0, 0, 0], ["Rh", "4b", 0.5, 0.5, 0.5], ["F", "24e", 0.2626, 0, 0]], "relaxed_in": "r²SCAN", "starting_structure": "a measured one from the Crystallography Open Database"}, "ground_state": {"method": "r²SCAN", "program": "dft", "energy_above_hull_meV_per_atom": 0, "magnetic_order": "none"}, "notes_on_the_results": {"notes": ["Every transition is moved up by 1.89 eV, which makes the least direct gap 4.54 eV, as in HSE06. That is also its band gap.", "The transition across r²SCAN's least direct gap, at X, is forbidden or nearly so: its Kane energy 2|p|²/m is under 0.01 eV. No transition at that point up to 3.0 eV higher has a mean Kane energy of 1 eV.", "Up to 12 eV, the mean ε₂, smoothed, has peaks of 3.8 at 8.4 eV and 5.6 at 9.3 eV.", "Spin–orbit coupling, which is left out, narrows the band gap by 0.09 eV, and may move the onsets by as much."]}, "run_times": {"this_property": ["HSE06 single point (10 atoms, 4×4×4 k-mesh): 5 s on 16 vCPUs (AMD EPYC).", "r²SCAN single point with independent-particle optics, 2 runs (10 atoms, 5×5×5 k-mesh): 3 s (1 k-point for the optics, 22 empty bands) and 21 s (37 empty bands) on 4 vCPUs (AMD EPYC).", "Together these used 2.9 vCPU-minutes."]}}